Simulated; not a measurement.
{"formula": "Ga2O3", "space_group": "R-3c", "property": "a dopant's or impurity's charge states, levels and formation energy", "of": {"defect": "Bi on Ga's site"}, "series": ["Guests on Ga's site in Ga2O3 (R-3c)", "Bi on Ga's site in different crystals"], "results": {"r²SCAN": {"method": {"name": "r²SCAN supercell at one k-point, searched from several starting structures in PBEsol, corrected for its size, and set against HSE06's band edges, with the energies of the states that are stable or nearly so from a larger supercell of 190 atoms", "program": "VASP 6.6.1 for the supercells and the alignment of the band edges, and our DFT code for the host's permittivities, gap in HSE06 and competing phases, with our own scripts for the search, the relaxations and the size correction", "known_error": "As it's run here, against 16 measured levels of s and p elements on a site (12 in Si or Ge), this method was 0.09 eV off on average, or 7% of the gap (34% at worst), where guessing mid-gap is 31% off. That passed our mark. It gave no value for 2 more. The tests of the method as it's run here weren't blind: the calculation, and our rules for which values count, were refined after results on those cases had been seen, though nothing was fitted to them. Formation energies were checked only for 8 interstitial 3d metals in Si, and were 0.43 eV (16%) from measured ones on average, and mostly too low.", "formation_energies": "They are VASP's, all lowered by 0.03 eV, which is our DFT code's difference from it on single points at a charge of +1, each with its own elements. That is because VASP's PAW files here are lighter. At a charge of +2 the shifted energy still lies about 0.13 eV above our DFT code's."}, "values": {"host_band_gap_in_HSE06_eV": 4.64, "stable_charges": [2, 1, 0], "further_charges_may_be_stable": true, "transition_levels": [{"charges": "+2/+1", "above_valence_band_eV": 2.25, "below_conduction_band_eV": 2.39}, {"charges": "+1/0", "above_valence_band_eV": 2.46, "below_conduction_band_eV": 2.18}], "formation_energy_with_fermi_level_at_valence_band_top_eV": {"+2": -2.16, "+1": 0.08, "0": 2.54}, "formation_energy_with_fermi_level_in_mid_gap_eV": 2.4, "growth_for_these_energies": {"favours_the_defect": "most", "chemical_potentials_from_elements_at_0_K_eV": {"Bi": -1.81, "Ga": -3.53}, "in_equilibrium_with": ["solid Bi₂Ga₄O₉ from the Materials Project"]}, "unpaired_electrons": {"+2": 0, "+1": 1, "0": 0}, "capture_of_a_carrier": {"charge_before": 2, "captures": "electron", "zero_phonon_line_eV": 2.39, "relaxation_energy_eV": 1.2, "mean_phonon_energy_meV": 75, "huang_rhys_factor": 15.9, "classical_barrier_to_nonradiative_capture_eV": 0.3, "emission_peak_if_radiative_eV": 1.2, "emission_width_at_300_K_eV": 0.75}}, "bader_charges": {"method": "Bader's partition of r²SCAN's density in our DFT code, on VASP's structures and spins, in units of e. They are usually much smaller than formal charges.", "by_the_cell's_charge": {"+2": {"guest": 2.63, "atom_that_it_replaces": 2.01, "nearest_neighbours": [{"element": "O", "count": 6, "mean_charge": -1.24, "in_the_perfect_crystal": -1.34}]}, "+1": {"guest": 2.25, "atom_that_it_replaces": 2.01, "nearest_neighbours": [{"element": "O", "count": 6, "mean_charge": -1.27, "in_the_perfect_crystal": -1.34}]}, "0": {"guest": 1.99, "atom_that_it_replaces": 2.01, "nearest_neighbours": [{"element": "O", "count": 6, "mean_charge": -1.33, "in_the_perfect_crystal": -1.34}]}}}, "second_code": {"method": "Our DFT code repeated the stable states in r²SCAN as single points on VASP's structures and spins, with its own PAW files and its own energies of the elements. It then searched each for a lower electronic state, with the spin free and the atoms held. The structures, the band edges, any change in a larger supercell and any hydrogen-like estimate are taken from the first calculation, so those aren't checked.", "levels_above_valence_band": {"(+2/+1)": {"VASP_eV": 2.25, "dft_eV": 2.37, "difference_as_percent_of_the_gap": 2.7}, "(+1/0)": {"VASP_eV": 2.46, "dft_eV": 2.5, "difference_as_percent_of_the_gap": 1.0}}, "formation_energy_from_the_elements_in_mid_gap": {"VASP_eV": 4.16, "dft_eV": 4.12, "difference_as_percent": -0.8}, "search_by_charge": {"+2": "It found no state more than 0.05 eV lower.", "+1": "It found no state more than 0.05 eV lower.", "0": "It found no state more than 0.05 eV lower."}}, "g0w0": {"method": "Our DFT code ran G₀W₀ from r²SCAN, without spin–orbit coupling, on the host's own cell, with a k-mesh of 3×3×3, and on the defect's closed shells, with the supercell's 80 sites and one k-point. A closed shell's quasiparticle gives the level with the atoms held, and our own code corrects that for the cell's size, taking its charge as a point. VASP's energy of the relaxation that follows is added where an electron leaves, and subtracted where one arrives. A level that takes several electrons at once is the mean of its steps. These levels weren't converged in the cell's size or checked against measurements, and a d or f level can depend strongly on the functional from which G₀W₀ starts.", "host's_gap_eV": 5.32, "levels": {"(+2/+1)": {"r²SCAN's_level_as_percent_of_HSE06's_gap": 48, "G₀W₀'s_level_above_its_valence_band_eV": 2.42, "as_percent_of_its_gap": 45, "steps": [{"from_charge": 2, "to_charge": 1, "G₀W₀'s_level_with_the_atoms_held_eV": 3.66, "r²SCAN's_relaxation_energy_eV": 1.2, "change_in_a_larger_supercell_eV": -0.05}]}, "(+1/0)": {"r²SCAN's_level_as_percent_of_HSE06's_gap": 53, "G₀W₀'s_level_above_its_valence_band_eV": 2.54, "as_percent_of_its_gap": 48, "steps": [{"from_charge": 0, "to_charge": 1, "G₀W₀'s_level_with_the_atoms_held_eV": 1.77, "r²SCAN's_relaxation_energy_eV": 0.87, "change_in_a_larger_supercell_eV": -0.1}]}}}}, "HSE06": {"method": {"name": "HSE06 supercell at one k-point, with the atoms relaxed from where r²SCAN left them after a search in PBEsol, and corrected for its size, with r²SCAN's changes of energy in a larger supercell of 190 atoms", "program": "Our DFT code, after the semilocal runs in VASP 6.6.1, with our own scripts for the search, the relaxations and the size correction", "known_error": "As it's run here, against 18 measured levels of s and p elements on a site (13 in Si or Ge), this method was 0.08 eV off on average, or 9% of the gap (36% at worst), and mostly too high, where guessing mid-gap is 32% off. That passed our mark. The tests of the method as it's run here weren't blind: the calculation, and our rules for which values count, were refined after results on those cases had been seen, though nothing was fitted to them."}, "values": {"host_band_gap_eV": 4.64, "stable_charges": [2, 0], "further_charges_may_be_stable": true, "transition_levels": [{"charges": "+2/0", "above_valence_band_eV": 2.4, "below_conduction_band_eV": 2.24}]}}, "DD-RSH-CAM": {"method": {"name": "DD-RSH-CAM supercell at one k-point, with the atoms relaxed from where r²SCAN left them after a search in PBEsol, and corrected for its size, with r²SCAN's changes of energy in a larger supercell of 190 atoms", "program": "Our DFT code, after the semilocal runs in VASP 6.6.1, with our own scripts for the search, the relaxations and the size correction", "known_error": "As it's run here, against 16 measured levels of s and p elements on a site (13 in Si or Ge), this method was 0.10 eV off on average, or 10% of the gap (42% at worst), and mostly too high, where guessing mid-gap is 31% off. That passed our mark. It gave no value for 2 more. The tests of the method as it's run here weren't blind: the calculation, and our rules for which values count, were refined after results on those cases had been seen, though nothing was fitted to them."}, "values": {"host_band_gap_eV": 5.89, "stable_charges": [2, 0], "further_charges_may_be_stable": true, "transition_levels": [{"charges": "+2/0", "above_valence_band_eV": 3.33, "below_conduction_band_eV": 2.57}]}}}, "agreement": "The functionals r²SCAN, HSE06 and DD-RSH-CAM agree that this defect can turn positive (a donor level), but not on its charges: in r²SCAN it is stable at a charge of +2, +1 and 0; in HSE06 and DD-RSH-CAM at +2 and 0. A level counts here however deep it is, and needn't dope the crystal. Further charges may be stable in each. The one level that can be compared is (+2/0): HSE06 and DD-RSH-CAM put it 52% and 57% of the way up their gaps, and differ by 5% of the gap. These results aren't independent: the hybrids start from r²SCAN's structures and spins, or from each other's, and try no other charge, and r²SCAN takes HSE06's band edges.", "formation_energy_from_the_elements_in_mid_gap": {"about": "The guest comes from its element at 0 K, and any atom that it replaces returns to its own, so no compound limits their chemical potentials. The Fermi level is in the middle of HSE06's gap, and each method has its own lowest charge there. The elements have r²SCAN's structures and magnetic orders in each method, but for weak moments and moves worth under 0.05 eV, and any change that r²SCAN found in a larger supercell is added in each. Unless it's noted otherwise, the r²SCAN and rev-vdW-DF2 values are VASP's, shifted by our DFT code's difference from it on single points in r²SCAN. The HSE06 value comes from the same code and supercells as its levels, with no dispersion forces. The rev-vdW-DF2 value comes from single points in VASP on r²SCAN's structures and spins, at each charge within 0.5 eV of the lowest in r²SCAN. HSE06's and rev-vdW-DF2's formation energies haven't been checked against measurements. The charge in mid-gap is +1 in r²SCAN, +2 in HSE06, +1 in rev-vdW-DF2.", "r²SCAN": {"program": "VASP, shifted towards our DFT code", "charge": 1, "energy_eV": 4.12}, "HSE06": {"program": "our DFT code", "charge": 2, "energy_eV": 4.24, "by_charge_with_fermi_level_at_valence_band_top_eV": {"+2": -0.39, "0": 4.4}}, "rev-vdW-DF2": {"program": "VASP, shifted towards our DFT code", "charge": 1, "energy_eV": 3.92}, "agreement": {"on_the_sign": "they agree", "spread_eV": 0.32, "spread_as_percent_of_the_mean_size": 8}}, "explaining_quantities": {"about": "These are for the first supercell, and the charges that came out stable, except those whose energy is only an estimate. Each functional relaxes from the last one's structure, and stops once it's predicted to gain under 8 meV more (16 in r²SCAN, after its first step), so distances may be a few hundredths of an Å off its own minimum, or still the last one's. One k-point can split bonds that should be equal, by as much as 6% for a soft centre in a narrow gap, and so a splitting of that size doesn't show a real distortion. A guest's move off its site may be false too. Orbitals are Kohn–Sham ones at the supercell's one k-point, which misses the band edges, and count from that functional's own valence-band top with no correction for the cell's charge, so they aren't transition levels. The nearest atoms needn't all be bonded.", "host_band_edges_on_r²SCAN's_structure_with_the_mean_potentials_aligned": {"r²SCAN": {"valence_band_top_eV": 0.0, "conduction_band_bottom_eV": 3.54}, "HSE06": {"valence_band_top_eV": -0.8, "conduction_band_bottom_eV": 3.83}}, "host_static_permittivity_in_r²SCAN_principal_values": [12.3, 12.3, 18.1], "r²SCAN": {"moments_and_shares": "within VASP's atomic spheres", "nearest_atoms_of_the_replaced_atom_Å": {"O": [1.93, 1.93, 1.93, 2.07, 2.07, 2.07]}, "by_charge": {"+2": {"nearest_atoms_Å": {"O": [2.05, 2.06, 2.06, 2.13, 2.13, 2.13]}, "guest_off_its_site_Å": 0.01, "largest_move_of_a_host_atom_Å": 0.15, "the_cell's_moment_μB": 0, "highest_filled_orbital": {"eV": -0.18, "percent_on_the_guest": 0}, "lowest_empty_orbital": {"eV": 2.39, "percent_on_the_guest": 28}}, "+1": {"nearest_atoms_Å": {"O": [2.13, 2.14, 2.14, 2.24, 2.25, 2.25]}, "guest_off_its_site_Å": 0.14, "largest_move_of_a_host_atom_Å": 0.28, "the_cell's_moment_μB": 1, "moment_on_the_guest_μB": 0.14, "highest_filled_orbital": {"eV": 1.44, "percent_on_the_guest": 24}, "lowest_empty_orbital": {"eV": 2.14, "percent_on_the_guest": 24}}, "0": {"nearest_atoms_Å": {"O": [2.2, 2.2, 2.2, 2.35, 2.36, 2.36]}, "guest_off_its_site_Å": 0.28, "largest_move_of_a_host_atom_Å": 0.39, "the_cell's_moment_μB": 0, "highest_filled_orbital": {"eV": 1.64, "percent_on_the_guest": 21}, "lowest_empty_orbital": {"eV": 4.84, "percent_on_the_guest": 2}}}}, "HSE06": {"moments_and_shares": "Hirshfeld's and Voronoi's, in our DFT code", "nearest_atoms_of_the_replaced_atom_Å": {"O": [1.93, 1.93, 1.93, 2.07, 2.07, 2.07]}, "by_charge": {"+2": {"nearest_atoms_Å": {"O": [2.02, 2.02, 2.02, 2.1, 2.11, 2.11]}, "guest_off_its_site_Å": 0.02, "largest_move_of_a_host_atom_Å": 0.17, "the_cell's_moment_μB": 0, "highest_filled_orbital": {"eV": -0.19, "percent_on_the_guest": 0}, "lowest_empty_orbital": {"eV": 3.92, "percent_on_the_guest": 26}}, "0": {"nearest_atoms_Å": {"O": [2.18, 2.18, 2.18, 2.35, 2.35, 2.35]}, "guest_off_its_site_Å": 0.27, "largest_move_of_a_host_atom_Å": 0.37, "the_cell's_moment_μB": 0, "highest_filled_orbital": {"eV": 1.96, "percent_on_the_guest": 21}, "lowest_empty_orbital": {"eV": 5.96, "percent_on_the_guest": 2}}}}, "DD-RSH-CAM": {"moments_and_shares": "Hirshfeld's and Voronoi's, in our DFT code", "nearest_atoms_of_the_replaced_atom_Å": {"O": [1.93, 1.93, 1.93, 2.07, 2.07, 2.07]}, "by_charge": {"+2": {"nearest_atoms_Å": {"O": [2.01, 2.01, 2.01, 2.1, 2.1, 2.1]}, "guest_off_its_site_Å": 0.02, "largest_move_of_a_host_atom_Å": 0.19, "the_cell's_moment_μB": 0, "highest_filled_orbital": {"eV": -0.21, "percent_on_the_guest": 0}, "lowest_empty_orbital": {"eV": 5.42, "percent_on_the_guest": 26}}, "0": {"nearest_atoms_Å": {"O": [2.18, 2.19, 2.19, 2.34, 2.34, 2.34]}, "guest_off_its_site_Å": 0.26, "largest_move_of_a_host_atom_Å": 0.36, "the_cell's_moment_μB": 0, "highest_filled_orbital": {"eV": 2.25, "percent_on_the_guest": 23}, "lowest_empty_orbital": {"eV": 7.29, "percent_on_the_guest": 2}}}}}, "structure": {"host": {"relaxed_in": "r²SCAN", "relaxed_by": "our DFT code", "cell": {"a": 4.986, "c": 13.444}, "sites": [["Ga", "12c", 0, 0, 0.1446], ["O", "18e", 0.3036, 0, 0.25]], "starting_structure": "a measured one from the Crystallography Open Database"}, "defect_in_r²SCAN": {"supercell_vectors_Å": [[-4.986, -8.635, 0.0], [-9.971, 0.0, 0.0], [-4.986, -2.878, -8.962]], "the_16_nearest_atoms_from_the_guest_by_charge_Å": {"+2": [["O", 0.85, -1.67, -0.84], ["O", -1.87, 0.11, -0.85], ["O", 1.03, 1.57, -0.85], ["O", -0.82, 1.32, 1.45], ["O", -0.73, -1.38, 1.45], ["O", 1.56, 0.06, 1.45], ["Ga", 0.0, 0.0, 2.97], ["Ga", 0.01, -3.01, 0.61], ["Ga", -2.61, 1.5, 0.61], ["Ga", 2.6, 1.51, 0.61], ["O", -1.48, -2.87, -0.83], ["O", -1.73, 2.72, -0.82], ["O", 3.23, 0.15, -0.82], ["Ga", -2.54, -1.51, -1.72], ["Ga", 2.58, -1.44, -1.72], ["Ga", -0.03, 2.96, -1.72]], "+1": [["O", 0.91, -1.8, -0.69], ["O", 1.11, 1.69, -0.69], ["O", -2.02, 0.11, -0.69], ["O", -0.83, 1.32, 1.61], ["O", 1.56, 0.05, 1.61], ["O", -0.73, -1.38, 1.61], ["Ga", 0.0, 0.0, 3.02], ["Ga", -2.59, 1.47, 0.77], ["Ga", 0.02, -2.98, 0.77], ["Ga", 2.58, 1.5, 0.77], ["O", -1.73, 2.72, -0.67], ["O", -1.49, -2.86, -0.67], ["O", 3.23, 0.14, -0.67], ["O", -0.75, 1.54, -2.86], ["O", -0.96, -1.43, -2.86], ["O", 1.72, -0.12, -2.86]], "0": [["O", 1.16, 1.78, -0.55], ["O", 0.96, -1.9, -0.55], ["O", -2.12, 0.12, -0.55], ["O", -0.83, 1.34, 1.75], ["O", -0.74, -1.39, 1.75], ["O", 1.58, 0.05, 1.75], ["Ga", 0.0, 0.0, 3.08], ["Ga", -2.57, 1.45, 0.9], ["Ga", 0.03, -2.96, 0.9], ["Ga", 2.55, 1.5, 0.9], ["O", 1.71, -0.12, -2.71], ["O", -0.75, 1.54, -2.71], ["O", -0.96, -1.42, -2.71], ["O", 3.22, 0.14, -0.54], ["O", -1.73, 2.72, -0.54], ["O", -1.49, -2.86, -0.54]]}}}, "notes": {"on all the methods": ["Charges from +2 to 0 were calculated, in a supercell of 80 atoms whose images lie 10.0 Å apart. There, at one mean-value k-point, away from Γ, VASP relaxed 25 defect structures with PBEsol, and then, with r²SCAN, the best at each charge that the defect held. A relaxation stops, often at its first step in the second functional, once it is predicted to gain under 4 meV more in the first or 8 meV in the second (16 after its first step), and that gain is counted. One that runs out of steps may have up to 50 meV left. The size correction (after Kumagai and Oba) uses a static permittivity of 12.3 to 18.1 by axis. Of the structures in PBEsol, 12 began from random distortions, at charges of +2, +1 and 0. Where PBEsol left other forms near the best there, the lowest few were relaxed in r²SCAN too. That stage found no clearly lower state that is counted.", "Spin–orbit coupling is left out, and could move a level in the 6p shell of Bi by half an eV or more, though hardly one in its 6s shell. No run was made at a negative charge, since the search stops where PBEsol shows no level of the defect's own for more electrons, so such a state isn't ruled out.", "Only the nearest neighbours are listed, so longer bonds may be left out.", "Every value leaves out spin–orbit coupling, which in r²SCAN hardly changes the host's gap.", "The host was relaxed with its symmetry kept. On a coarser k-mesh that both codes took, VASP's gap with the supercell's PAW files differs from our DFT code's in HSE06 by −0.019 eV (−0.4%), and in DD-RSH-CAM by −0.041 eV (−0.7%). The conduction-band bottom is set by our DFT code's gap, so depths below it from VASP's cells would change by as much against VASP's own.", "DD-RSH-CAM's share of exact exchange comes from the electronic permittivity in r²SCAN, and wasn't made self-consistent. Fitted to the screening in the random-phase approximation on r²SCAN's bands, its inverse range is 1.53 Å⁻¹.", "The search can still miss a lower structure. In 91 settled defects of a random sample, twelve further random starting structures at each charge that they held lowered the least energy at some Fermi level by over 0.1 eV in 11, in r²SCAN's first supercell. The median of those falls was 0.4 eV (17% of the gap), and the largest 1.9 eV. Counting unstable charges too, 27 of 424 states fell by over 0.1 eV. This record's values include no such further random structures.", "To scale any error here, 0.1 eV is 2.2% of this crystal's gap in HSE06. The tests and other runs of ours that the methods' notes cite mostly used earlier builds of the programs."], "on r²SCAN": ["Aligned by the mean electrostatic potential, HSE06's valence-band top lies 0.80 eV below r²SCAN's, and its conduction-band bottom 0.29 eV above r²SCAN's, whose gap is 3.54 eV with the supercell's settings. Unless it is said below, a deep level stays put while those edges move, so its depth changes by that edge's shift.", "With r²SCAN, VASP also relaxed the states that are stable or nearly so in a larger supercell, of 190 atoms whose images lie 13.3 Å apart, and corrected them likewise. That changed their energies by 0.00 eV at +2, −0.05 eV at +1 and −0.14 eV at 0. The results include those changes, while the structures and the relaxation that follows a capture are the first cell's. Any other charge takes the change of the nearest one that was repeated. Counting from the valence-band top, the first cell alone gave (+2/+1) at 2.29 eV; (+1/0) at 2.55 eV.", "At a charge of +2, it has 6 O at 2.05 to 2.13 Å, where Ga had 6 O at 1.93 to 2.07 Å. At a charge of +1, with one unpaired electron and 70% of the atoms' spin on three O and one Bi, it has 6 O at 2.13 to 2.25 Å, where Ga had 6 O at 1.93 to 2.07 Å. At a charge of 0, it has 6 O at 2.20 to 2.36 Å, where Ga had 6 O at 1.93 to 2.07 Å, and lies 0.3 Å off the site.", "At a charge of +2 the defect can capture an electron from the conduction-band bottom, which frees 2.39 eV. The atoms then move, by 2.8 amu^½ Å in mass-weighted distance, and give 1.20 eV to phonons, so the emission peaks at 1.20 eV. Of that relaxation, 0.38 eV is the correction for the cell's size, mostly for the ions' polarisation beyond it. The motion and its forces are only those within the cell. By the forces that set off that motion, the phonons' mean energy is 75 meV, and so the Huang–Rhys factor is 16. That makes the band 0.71 eV wide at half its height in the cold, and 0.75 eV at 300 K. The two states' parabolas cross 0.30 eV up, which is the classical barrier to capture without light. Any error in HSE06's gap passes into these energies. Stiff modes rule the phonons' mean energy, so the Huang–Rhys factor is a lower bound. In our tests of an earlier version of this method in GaN, emission peaks were 0.15 to 0.9 eV too low, or 4 to 26% of its gap.", "O₂ is taken as no richer than at 1000 K and 1 bar, and all else is at 0 K. With the Fermi level less than 1.08 eV above the valence-band top its energy is below zero, so it would form until it had pushed the Fermi level back.", "The charge +1 is stable by only 0.11 eV, which is within this method's error, so it may not be stable at all. HSE06 often makes so wide a gap too narrow, by a few tenths of an eV or, in the widest, by over 2 eV, so levels may lie further from one edge or both than is given, and one just inside the true gap may be missed. The edges' error also passes into the formation energies of charged states, and of those with a shallow or localised carrier.", "The chemical potentials rest on energies at 0 K in r²SCAN, by our DFT code, of the elements, the host and any competing phases, each relaxed within its symmetry and searched for lower magnetic states in small cells. Those phases were picked from lists of known and predicted crystals by earlier calculations and learned potentials' estimates, so one may have been missed. Unmeasured cells that seem to be only the host with a little of the guest weren't counted.", "The formation energy depends only on the difference between the two chemical potentials, and other pairs may give the same."], "on HSE06": ["Our DFT code then relaxed the perfect cell and three of the defect's structures in HSE06, on the same lattice. The perfect cell's atoms hardly moved. The valence-band top and the gap of 4.64 eV are HSE06's by our DFT code for the crystal's own cell, whose atoms were relaxed likewise, but on a k-mesh and with its symmetry kept. That hardly changed the gap.", "At each structure's end our DFT code searched for a lower electronic state, with the net spin free. The atoms were held in that search, so it can miss a state that is lower only once they have moved. For the states that count it found none more than 0.03 eV lower.", "With r²SCAN, VASP also relaxed the states that are stable or nearly so in a larger supercell, of 190 atoms whose images lie 13.3 Å apart, and corrected them likewise. That changed their energies by 0.00 eV at +2, −0.05 eV at +1 and −0.14 eV at 0. HSE06 wasn't run in that cell, and its energies at those charges are given the same changes. Any other charge takes the change of the nearest one that was repeated.", "As the Fermi level rises through the gap, the defect's charge goes from +2 to 0. (+2/0) lies 2.40 eV above the valence-band top and 2.24 eV below the conduction-band bottom. It takes more than one electron at once, but there the charge +1 lies 0.00 eV higher, so near that a negative U isn't shown. No negative state was found to be stable in the gap.", "Counting from the valence-band top, the study from r²SCAN's energies, in the same gap, has (+2/+1) at 2.24 eV; (+1/0) at 2.46 eV.", "At a charge of +2, it has 6 O at 2.02 to 2.11 Å, where Ga had 6 O at 1.93 to 2.07 Å. At a charge of 0, it has 6 O at 2.18 to 2.35 Å, where Ga had 6 O at 1.93 to 2.07 Å, and lies 0.3 Å off the site.", "The defect's own relaxation in HSE06 gained 0.07 eV at +2, 0.03 eV at +1 and 0.02 eV at 0.", "The following capture's numbers are only for information, and aren't settled, since one of its two states isn't counted as stable. At a charge of 0 the defect can capture a hole from the valence-band top, which frees 2.40 eV. The atoms then move, by 2.3 amu^½ Å in mass-weighted distance, and give 0.93 eV to phonons, so the emission peaks at 1.47 eV. Of that relaxation, 0.36 eV is the correction for the cell's size, mostly for the ions' polarisation beyond it. The motion and its forces are only those within the cell. By the forces that set off that motion, the phonons' mean energy is 66 meV, and so the Huang–Rhys factor is 14. That makes the band 0.58 eV wide at half its height in the cold, and 0.63 eV at 300 K. The two states' parabolas cross 0.58 eV up, which is the classical barrier to capture without light. Any error in HSE06's gap passes into these energies. This capture is at the level (+1/0), 2.40 eV above the valence-band top and 2.24 eV below the conduction-band bottom. That isn't among the levels above, since the state at a charge of +1 misses being stable by 0.00 eV where it comes nearest. In that state, with one unpaired electron and 72% of the atoms' spin on one Bi and three O, it has 6 O at 2.11 to 2.23 Å, where Ga had 6 O at 1.93 to 2.07 Å.", "HSE06 often makes so wide a gap too narrow, by a few tenths of an eV or, in the widest, by over 2 eV, so levels may lie further from one edge or both than is given, and one just inside the true gap may be missed."], "on DD-RSH-CAM": ["Our DFT code then relaxed the perfect cell and three of the defect's structures in DD-RSH-CAM, on the same lattice. The perfect cell's atoms moved by up to 0.01 Å, which gained 0.00 eV, and the defect's structures were given the same moves beforehand. The valence-band top and the gap of 5.89 eV are DD-RSH-CAM's by our DFT code for the crystal's own cell, whose atoms were relaxed likewise, but on a k-mesh and with its symmetry kept. That hardly changed the gap. DD-RSH-CAM's share of exact exchange falls from 100% at short range to 25% at long range, which is the inverse of the crystal's electronic permittivity, and is half way between at 0.3 Å.", "At each structure's end our DFT code searched for a lower electronic state, with the net spin free. The atoms were held in that search, so it can miss a state that is lower only once they have moved. For the states that count it found none more than 0.03 eV lower.", "With r²SCAN, VASP also relaxed the states that are stable or nearly so in a larger supercell, of 190 atoms whose images lie 13.3 Å apart, and corrected them likewise. That changed their energies by 0.00 eV at +2, −0.05 eV at +1 and −0.14 eV at 0. DD-RSH-CAM wasn't run in that cell, and its energies at those charges are given the same changes. Any other charge takes the change of the nearest one that was repeated.", "As the Fermi level rises through the gap, the defect's charge goes from +2 to 0. (+2/0) lies 3.33 eV above the valence-band top and 2.57 eV below the conduction-band bottom. It takes more than one electron at once, but there the charge +1 lies 0.02 eV higher, so near that a negative U isn't shown. No negative state was found to be stable in the gap.", "Counting from the valence-band top, the study from r²SCAN's energies, in HSE06's gap of 4.6 eV, has (+2/+1) at 2.24 eV; (+1/0) at 2.46 eV. That puts (+2/+1) 2.39 eV and (+1/0) 2.18 eV below HSE06's conduction-band bottom.", "At a charge of +2, it has 6 O at 2.01 to 2.10 Å, where Ga had 6 O at 1.93 to 2.07 Å. At a charge of 0, it has 6 O at 2.18 to 2.34 Å, where Ga had 6 O at 1.93 to 2.07 Å, and lies 0.3 Å off the site.", "The defect's own relaxation in DD-RSH-CAM gained 0.12 eV at +2, 0.06 eV at +1 and 0.04 eV at 0.", "The following capture's numbers are only for information, and aren't settled, since one of its two states isn't counted as stable. At a charge of 0 the defect can capture a hole from the valence-band top, which frees 3.30 eV. The atoms then move, by 2.3 amu^½ Å in mass-weighted distance, and give 1.01 eV to phonons, so the emission peaks at 2.29 eV. Of that relaxation, 0.38 eV is the correction for the cell's size, mostly for the ions' polarisation beyond it. The motion and its forces are only those within the cell. By the forces that set off that motion, the phonons' mean energy is 68 meV, and so the Huang–Rhys factor is 15. That makes the band 0.61 eV wide at half its height in the cold, and 0.66 eV at 300 K. The two states' parabolas cross 1.3 eV up, which is the classical barrier to capture without light. Any error in DD-RSH-CAM's gap passes into these energies. This capture is at the level (+1/0), 3.30 eV above the valence-band top and 2.59 eV below the conduction-band bottom. That isn't among the levels above, since the state at a charge of +1 misses being stable by 0.02 eV where it comes nearest. In that state, with one unpaired electron and 74% of the atoms' spin on one Bi and three O, it has 6 O at 2.11 to 2.22 Å, where Ga had 6 O at 1.93 to 2.07 Å.", "In our tests on oxides of Zn, Cd or main-group metals, DD-RSH-CAM's gap was usually wider than the measured one, in nine of them by 0.7 eV on average. So this gap may be too wide, and levels may lie nearer one edge or both than is given."]}, "run_times": ["HSE06 single point, with a search for lower states, in our DFT code, 2 runs (80 atoms): 212 to 374 s each on 8 vCPUs (AMD EPYC, Intel Xeon).", "HSE06 relaxation, with a search for lower states, in our DFT code, 4 runs (80 atoms): 111 to 1,845 s each on 8 vCPUs (AMD EPYC, Intel Xeon).", "HSE06 band edges of the host in our DFT code (10 atoms): 11 s on 16 vCPUs (AMD EPYC).", "HSE06 relaxation of the host's own cell in our DFT code (10 atoms): 19 s on 8 vCPUs (AMD EPYC).", "DD-RSH-CAM single point, with a search for lower states, in our DFT code, 2 runs (80 atoms): 341 to 592 s each on 8 vCPUs (AMD EPYC).", "DD-RSH-CAM relaxation, with a search for lower states, in our DFT code, 4 runs (80 atoms): 235 to 1,601 s each on 8 vCPUs (AMD EPYC, Intel Xeon).", "DD-RSH-CAM band edges of the host in our DFT code (10 atoms): 16 s on 16 vCPUs (AMD EPYC).", "DD-RSH-CAM relaxation of the host's own cell in our DFT code (10 atoms): 51 s on 8 vCPUs (AMD EPYC).", "DD-RSH-CAM band edges of the host in our DFT code (10 atoms): 34 s on 8 vCPUs (AMD EPYC).", "HSE06 single point of a reference in our DFT code, 2 runs (2 to 4 atoms): 30 to 37 s each on 8 vCPUs (AMD EPYC).", "r²SCAN single point, with a search for lower states, in our DFT code, 4 runs (80 atoms): 33 to 295 s each on 8 vCPUs (AMD EPYC, Intel Xeon).", "r²SCAN single point of a reference in our DFT code, 2 runs (2 to 4 atoms): 4 to 5 s each on 8 vCPUs (AMD EPYC).", "G₀W₀ of the host in our DFT code (10 atoms): 5 s on 16 vCPUs (AMD EPYC).", "G₀W₀ of a doped supercell in our DFT code, 2 runs (80 atoms): 87 to 310 s each on 16 vCPUs (AMD EPYC, Intel Xeon)."]}